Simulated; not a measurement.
{"what": "Modifying a surface, as before an etch: added I, on bare Ag(111)", "coverage": "6 I atoms in the cell, which is 6.9 per nm², or 1/2 for each (1×1) cell of the unreconstructed face", "series": "The coverage changes, through 1, 3, 4, 6, 9 and 12 in the cell.", "method": "Plane-wave PAW DFT in our DFT code, with a smooth cutoff centred on 570 eV, a shifted 4×4 mesh, a dipole correction, and Gaussian smearing of 0.2 eV, extrapolated to zero. Slabs and gases were relaxed in r²SCAN+rVV10. RPBE and rev-vdW-DF2 are single points on the r²SCAN+rVV10 structures and lattice, and of those only rev-vdW-DF2 has dispersion. The cell keeps the untreated lattice, so a modified layer can be strained. Energies have no zero-point, thermal or spin–orbit terms, and none is a barrier. Each slab's energy had a search for lower electronic states, spin-polarised ones included. Each gas is the lowest of a few shapes, in each functional's own lowest spin, which needn't be the measured ground state.", "starting_surface": "Ag₆₀, over 86.3 Å². The slab was cut from the bulk crystal, with 5 atomic layers. The lowest 2 are held at the bulk's places.", "search": "Basin hopping with short anneals, on the learned potentials PET-MAD-XS and PET-MAD-S (1.6), which have no spin, tried 11,738 structures, with the added atoms on the surface, in its bonds and beneath it. From the lowest, 200 more were tried on another learned potential. The lowest structures on like materials and with other added elements were also tried here, first on a learned potential. The surface's own atoms could move, but none was added or lost. A structure didn't count if a molecule had come off, if two like added atoms had bonded, if one lay among the held atoms, or if it stood over 6 Å above the starting top. DFT calculated 20 of them and relaxed 16, with PET-MAD-S choosing the optimiser's steps. DFT ranked them without spin, apart from the few that had a search for lower states. The lowest in this cell needn't be the real surface's form, nor one that it can reach.", "known_errors": "This kind's check against measurements passed for structures, and missed for energies and levels. In r²SCAN+rVV10, 25 bond lengths of adatoms on metals, Si and Ge were off by a mean 1.3% (0.03 Å), and the commonest site was right in all 30 layers, though for I on Ni(100) the lowest structure was a rebuilt one, and not the measured overlayer. It overbound H, O, Cl and I on metals by a mean 12% of the bond to the free atom (0.41 eV in 14 cases, against a mark of 8%), and by 28% in the four with a halogen. On those 14, rev-vdW-DF2 erred by 12% and RPBE by 5%. They take the lowest calculated coverage, which can be below the measured one. In r²SCAN+rVV10, eight changes of a work function, ionisation energy or electron affinity were off by a mean 38% (0.51 eV, against a mark of 25%), and 11 of 12 measured signs were right. The largest error was 87% (2.6 eV), for O on diamond, where the search found a rebuilt layer that the real surface needn't have. Against nine measured enthalpies of reactions among main-group gases, the bare electronic energies were off by a mean 2% (0.16 eV) in r²SCAN+rVV10, 8% in RPBE, 5% in rev-vdW-DF2 and 2% in HSE06. Against four of tungsten's fluorides, which also lack spin–orbit coupling, r²SCAN+rVV10 overbound by a mean 7% (0.9 eV). Removal energies haven't been checked against measurements, and aren't etch rates. They can jump by several eV between coverages, with how well the hole heals. Of about 1,600 whose remaining atoms another calculation also reached, a fifth were over 10% lower with the rest in its lowest known form. RPBE's removal energies can be far below the others'. In one test each on Si, TiN and HfO₂, relaxing the slabs in RPBE at its own volume raised them by 1, 5 and 19% (up to 0.65 eV), which closed under a fifth of that difference. A second search, twice as hard and from another seed, ended over 0.05 eV a cell above or below the first in 3 of 78 plain overlayers, and in 33 of 76 rebuilt layers. Those 33 differed by a median 3% of the mean reaction energy (0.04 eV), and four by over 10%. On the same structures and one k-point, VASP differed from our DFT code by a mean 0.7% in both 173 reaction energies (0.01 eV) and 100 removal energies (0.03 eV). Lower structures can still have been missed. A rebuilt layer's shift of levels depends on the structure that its search ended in, which all the methods share. In 76 such layers a second search moved it by a mean 22% (0.24 eV) in r²SCAN+rVV10, and by up to 2 eV, with a change of sign. It moved 78 plain overlayers' shifts by a mean 4%, and seven of those by 0.05 to 0.5 eV. ", "lowest_structure_in_r²SCAN+rVV10": "Back bonds broken in the cell: 12. Added atoms that lie beneath a neighbour: 0. Atoms other than H, N, O, S and halogens that lie over 1.2 Å from the starting places that they best match: 2 Ag (up to 4.0 Å; 2 lifted by over 1.5 Å, and at most 2.4). New bonds among the surface's own atoms: 2 Ag–Ag.", "reaction_energies_eV (negative is downhill)": [{"reaction": "1/2 I₂(g) → I(surface)", "mean_from_the_starting_surface": {"r²SCAN+rVV10": -1.41, "RPBE": -0.65, "rev-vdW-DF2": -1.16}, "methods_on_its_sign": "they agree", "mean_from_4_to_6_in_the_cell": {"r²SCAN+rVV10": -0.47, "RPBE": 0.03, "rev-vdW-DF2": -0.35}}, {"reaction": "I(g) → I(surface)", "mean_from_the_starting_surface": {"r²SCAN+rVV10": -2.45, "RPBE": -1.64, "rev-vdW-DF2": -2.27}, "methods_on_its_sign": "they agree"}, {"reaction": "HI(g) → I(surface) + 1/2 H₂(g)", "mean_from_the_starting_surface": {"r²SCAN+rVV10": -1.36, "RPBE": -0.61, "rev-vdW-DF2": -1.15}, "methods_on_its_sign": "they agree"}], "taking_off_an_atom": {"about": "The energy to take one atom of the surface into the gas, alone or with ligands from within 5 Å. PET-MAD-S ranked up to 12 unlike atoms that have enough within that reach, mostly with only their own and the nearest others, and DFT relaxed what the easiest of those left behind. That had no further search, so each value is an upper bound on its reaction's energy in this cell. A lone atom was taken from a modified site. Bonds and moves are net changes, since a like atom can drop into the hole. Only these products were tried.", "from_this_surface": [{"leaves_as": "Ag(g)", "its_unpaired_electrons_in_r²SCAN+rVV10": 1, "energy_eV": {"r²SCAN+rVV10": 3.25, "RPBE": 2.52, "rev-vdW-DF2": 2.92}, "methods_on_the_sign": "they agree", "bonds_cut": {"Ag–Ag": 4, "Ag–I": 3}, "net_bonds_gained_by_the_rest": {"Ag–Ag": -1}, "atoms_tried": 11, "largest_move_of_the_rest_Å": 1.78}, {"leaves_as": "AgI(g)", "its_unpaired_electrons_in_r²SCAN+rVV10": 0, "energy_eV": {"r²SCAN+rVV10": 2.32, "RPBE": 0.75, "rev-vdW-DF2": 1.94}, "methods_on_the_sign": "they agree", "bonds_cut": {"Ag–Ag": 4, "Ag–I": 3}, "net_bonds_gained_by_the_rest": {"Ag–I": 1}, "its_ligands": "It had 1 of its 1 ligand already.", "atoms_tried": 12, "largest_move_of_the_rest_Å": 2.22}], "from_the_starting_surface": [{"leaves_as": "Ag(g)", "its_unpaired_electrons_in_r²SCAN+rVV10": 1, "energy_eV": {"r²SCAN+rVV10": 3.88, "RPBE": 2.57, "rev-vdW-DF2": 3.41}, "methods_on_the_sign": "they agree", "bonds_cut": {"Ag–Ag": 9}, "atoms_tried": 1, "largest_move_of_the_rest_Å": 0.06}]}, "the_modified_layer": {"about": "All in r²SCAN+rVV10, as means over each group. For the surface's own atoms, two numbers are the values before and after the modification. Bonds are judged by distance. A back bond joins two of the starting surface's atoms, other than H and terminal groups, and counts as broken once it's 25% longer or another atom has gone into it. ICOHP (more negative for a stronger covalent bond, and not a bond energy) and the bond order ICOBI come from our DFT code's own, still provisional projection, and compare only between bonds of the same elements. Bader's charges are left out where their basins are in doubt. Löwdin's depend on the projection, and show only trends.", "added_atoms": [{"atoms": "2 I, bonded to 5 Ag", "height_over_those_Å": 1.14, "Bader_charge_e": -0.29, "Löwdin_charge_e": -0.35, "I–Ag": {"length_Å": 3.047, "range_Å": [2.89, 3.28], "ICOHP_eV": -0.59, "ICOBI": 0.11}}, {"atoms": "2 I, bonded to 3 Ag", "height_over_those_Å": 1.67, "Bader_charge_e": -0.3, "Löwdin_charge_e": -0.36, "I–Ag": {"length_Å": 2.929, "range_Å": [2.78, 3.11], "ICOHP_eV": -0.88, "ICOBI": 0.17}}, {"atoms": "1 I, bonded to 2 Ag", "height_over_those_Å": 2.1, "Bader_charge_e": -0.35, "Löwdin_charge_e": -0.42, "I–Ag": {"length_Å": 2.749, "ICOHP_eV": -1.47, "ICOBI": 0.32}}, {"atoms": "1 I, bonded to 4 Ag", "height_over_those_Å": 1.94, "Bader_charge_e": -0.3, "Löwdin_charge_e": -0.36, "I–Ag": {"length_Å": 2.982, "range_Å": [2.82, 3.07], "ICOHP_eV": -0.78, "ICOBI": 0.15}}], "lowest_and_highest_added_atom_over_the_starting_top_Å": [0.74, 4.46], "mean_distance_to_the_nearest_like_added_atom_Å": {"I": 3.93}, "the_surface's_atoms": [{"atoms": "4 Ag, bonded to 1 I of the added atoms", "rise_Å": 0.0, "Bader_charge_e": [-0.02, 0.08], "change_of_Löwdin_charge_e": 0.13, "back_bonds_an_atom": {"before": 9.0, "kept": 8.8, "broken": 0.2, "new": {"Ag": 0.5}}, "kept_back_bonds": {"to": "Ag", "length_Å": [2.881, 2.872], "ICOHP_eV": [-0.62, -0.62], "ICOBI": [0.099, 0.096]}}, {"atoms": "6 Ag, bonded to 2 I of the added atoms", "rise_Å": 0.02, "Bader_charge_e": [-0.02, 0.13], "change_of_Löwdin_charge_e": 0.2, "back_bonds_an_atom": {"before": 9.0, "kept": 8.2, "broken": 0.8}, "kept_back_bonds": {"to": "Ag", "length_Å": [2.881, 2.885], "ICOHP_eV": [-0.62, -0.6], "ICOBI": [0.098, 0.094]}}, {"atoms": "2 lifted Ag, bonded to 3 I of the added atoms", "rise_Å": 2.36, "Bader_charge_e": [-0.02, 0.27], "change_of_Löwdin_charge_e": 0.36, "back_bonds_an_atom": {"before": 9.0, "kept": 3.0, "broken": 6.0, "new": {"Ag": 1.0}}, "kept_back_bonds": {"to": "Ag", "length_Å": [2.882, 2.878], "ICOHP_eV": [-0.67, -0.55], "ICOBI": [0.11, 0.092]}}], "broken_back_bonds_in_the_cell": 12}, "levels_eV": {"work_function_before_and_after": {"r²SCAN+rVV10": [4.5, 5.55], "RPBE": [4.26, 5.28], "rev-vdW-DF2": [4.74, 5.56]}, "its_change": {"r²SCAN+rVV10": 1.05, "RPBE": 1.02, "rev-vdW-DF2": 0.82}}, "other_structures": {"others_that_r²SCAN+rVV10_relaxed_to_within_0.01_to_0.2_eV_a_cell": 7, "some_with_other_sites_or_bonds (which needn't be the next lowest)": [{"r²SCAN+rVV10_energy_above_this_one_eV_a_cell": 0.06, "added_atoms": "3 I bonded to 4 Ag; 2 I bonded to 3 Ag, with at least one of those over 0.6 Å above it; 1 I bonded to 2 Ag. Broken bonds of the surface's own: 15. New ones: 3."}, {"r²SCAN+rVV10_energy_above_this_one_eV_a_cell": 0.68, "added_atoms": "6 I bonded to 3 Ag, in an fcc hollow. Broken bonds of the surface's own: 0."}]}, "structure": {"about": "Relaxed in r²SCAN+rVV10, in Cartesian Å, and without its 36 deepest atoms.", "cell": [[9.985, 0.0, 0.0], [-4.993, 8.648, 0.0], [0.0, 0.0, 29.0]], "added": ["I 4.43 1.44 15.85", "I -0.61 6.01 14.02", "I 3.48 5.67 13.95", "I 0.52 1.28 13.89", "I 6.71 3.51 12.91", "I 6.69 0.01 12.14"], "others": ["Ag 3.38 2.86 13.76", "Ag -1.63 8.65 13.75", "Ag 1.64 5.69 11.50", "Ag -0.85 4.28 11.46", "Ag 1.68 2.85 11.43", "Ag 4.18 7.17 11.42", "Ag -3.32 8.64 11.41", "Ag 4.18 1.44 11.39", "Ag 4.19 4.27 11.38", "Ag -0.87 7.16 11.38", "Ag 9.13 1.45 11.35", "Ag 6.63 5.81 11.34", "Ag 0.81 4.31 9.13", "Ag 3.32 5.73 9.08", "Ag -1.67 8.62 9.07", "Ag 5.80 7.19 9.07", "Ag 3.33 2.85 9.07", "Ag 8.30 2.88 9.07", "Ag 0.84 7.17 9.06", "Ag 3.32 8.63 9.05", "Ag 5.82 4.28 9.04", "Ag 0.80 1.43 9.04", "Ag 5.83 1.42 9.04", "Ag -1.67 5.75 9.03"]}, "second_search": {"method": "A random sample of series was searched again, twice as hard and from another seed, with the same DFT. The rest of this record is the first search's.", "lowest_structure_in_r²SCAN+rVV10": "Back bonds broken in the cell: 12. Added atoms that lie beneath a neighbour: 0. Atoms other than H, N, O, S and halogens that lie over 1.2 Å from the starting places that they best match: 2 Ag (up to 4.0 Å; 2 lifted by over 1.5 Å, and at most 2.4). New bonds among the surface's own atoms: 2 Ag–Ag.", "mean_energy_of 1/2 I₂(g) → I(surface), eV": {"r²SCAN+rVV10": -1.41, "RPBE": -0.65, "rev-vdW-DF2": -1.16}, "change_of_the_work_function_eV": {"r²SCAN+rVV10": 1.05, "RPBE": 1.02, "rev-vdW-DF2": 0.82}}, "run_times": ["r²SCAN+rVV10 relaxation of the starting surface in our DFT code, with other functionals' single points (60 atoms): 1,035 s on 16 vCPUs (AMD EPYC).", "r²SCAN+rVV10 relaxations of a gas in our DFT code, with other functionals' single points, 6 runs (1 to 2 atoms): 29 to 745 s each on 8 vCPUs (AMD EPYC).", "relaxations with the treatment undone, on the learned potential PET-MAD-S (1.6): 20 s on 32 vCPUs (AMD EPYC).", "r²SCAN+rVV10 relaxations of the surfaces that products leave behind, in our DFT code, with other functionals' single points, 2 runs (59 to 65 atoms): 558 to 2,182 s each on 32 vCPUs (AMD EPYC).", "basin hopping on the learned potentials PET-MAD-XS and PET-MAD-S (1.6), 4 runs (66 atoms): 821 to 2,050 s each on 16 vCPUs (AMD EPYC).", "random changes to structures, with no calculation, 2 runs: 5 to 18 s each on 4 vCPUs (AMD EPYC).", "relaxations with a learned potential, and not DFT, 6 runs (66 atoms): 1 to 23 s each on one shared H100.", "r²SCAN+rVV10 relaxations of a coverage's candidates in our DFT code, with other functionals' single points, 2 runs (66 atoms): 4,033 to 4,663 s each on 32 vCPUs (AMD EPYC)."]}